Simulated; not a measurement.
{"formula": "CeZnPO", "space_group": "R-3m", "property": "electric field gradients and quadrupole couplings", "method": {"name": "r²SCAN", "program": "dft", "known_error": "In our tests on 74 crystals, none a known magnet or with a U, 83 quadrupole couplings lay typically 10% from the measured ones, but small ones can be far off, and in four salts with nearly degenerate d orbitals Fe's Mössbauer splittings were mostly 1.6 to 3 times too large."}, "notes": ["The gradients are for atoms at rest. Vzz is the tensor's principal value of largest size. A coupling is the size of eQVzz/h, for the isotope's tabulated quadrupole moment Q (Stone, IAEA, INDC(NDS)-0833, 2021).", "Spin–orbit coupling is left out, which can move the gradients at and beside Ce. In our tests it moved some heavy elements' by next to nothing, and Bi's in Bi₂Se₃ by over half.", "The gradients are those of the magnetic state, whose order, uneven filling of the orbitals or slight distortion can give a site a gradient or an asymmetry that the structure's symmetry forbids. Where it makes a site's atoms differ, the largest is given. An NQR line leaves out the hyperfine field of that order, which would split it.", "The remaining notes are on the crystal's structure and ground state.", "r²SCAN leaves the 4f electron of trivalent Ce at the Fermi level, which can make an insulator a metal. A partly filled 4f shell has several states in r²SCAN, and a calculation can end in one that is up to 0.1 eV per atom above the lowest.", "Beside the open 4f shell of trivalent Ce, Eu or Yb, the gap in r²SCAN usually opens at the 4f levels, and was 4 to 8 times too narrow in our tests on five oxides.", "r²SCAN can choose the wrong magnetic order, or give one to a crystal that really has none."], "values": {"sites": {"Ce": {"Vzz_1e21_V_per_m2": null}, "Zn": {"Vzz_1e21_V_per_m2": 2.4, "asymmetry": 0.0, "Vzz_axis": "along c (towards a neighbouring P)", "isotope": "67Zn", "quadrupole_coupling_size_MHz": 7.07, "highest_NQR_line_MHz": 2.12}, "P": {"Vzz_1e21_V_per_m2": -0.46, "asymmetry": 0.0}, "O": {"Vzz_1e21_V_per_m2": -1.02, "asymmetry": 0.0, "isotope": "17O", "quadrupole_coupling_size_MHz": 0.631, "highest_NQR_line_MHz": 0.189}}}, "structure": {"cell": {"a": 3.99, "c": 31.245}, "sites": [["Ce", "6c", 0, 0, 0.1185], ["Zn", "6c", 0, 0, 0.304], ["P", "6c", 0, 0, 0.3849], ["O", "6c", 0, 0, 0.1949]], "relaxed_in": "r²SCAN", "starting_structure": "a calculated one from the Materials Project"}, "ground_state": {"method": "r²SCAN", "program": "dft", "energy_above_hull_meV_per_atom": 0, "magnetic_order": "antiferromagnetic"}, "notes_on_the_results": {"notes": ["In 10²¹ V/m², Vzz comes out as +5.46 (asymmetry 0.00) at Ce. That isn't given as a value, since the f shell may be partly filled, and this calculation can't be relied on for which of its orbitals are filled."]}, "run_times": {"this_property": ["r²SCAN single point with electric field gradients (16 atoms, 169 k-points, spin-polarised): 23 s on 16 vCPUs (Intel Xeon)."]}}